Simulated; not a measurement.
{"formula": "CaEu2ReO6", "space_group": "P2_1/c", "property": "electric field gradients and quadrupole couplings", "method": {"name": "r²SCAN", "program": "dft", "known_error": "In our tests on 74 crystals, none a known magnet or with a U, 83 quadrupole couplings lay typically 10% from the measured ones, but small ones can be far off, and in four salts with nearly degenerate d orbitals Fe's Mössbauer splittings were mostly 1.6 to 3 times too large."}, "notes": ["The gradients are for atoms at rest. Vzz is the tensor's principal value of largest size. A coupling is the size of eQVzz/h, for the isotope's tabulated quadrupole moment Q (Stone, IAEA, INDC(NDS)-0833, 2021). A site's number counts its element's sites in the structure's order. The gradients are calculated with harder PAW data than usual, which can change the gradients at elements other than Re by about a tenth.", "Spin–orbit coupling is left out, which can move the gradients at and beside Eu and Re. In our tests it moved some heavy elements' by next to nothing, and Bi's in Bi₂Se₃ by over half.", "The gradients are those of the magnetic state, whose order, uneven filling of the orbitals or slight distortion can give a site a gradient or an asymmetry that the structure's symmetry forbids. Where it makes a site's atoms differ, the largest is given. An NQR line leaves out the hyperfine field of that order, which would split it.", "The remaining notes are on the crystal's structure and ground state.", "r²SCAN can make the volume of a compound of divalent Eu 5% too small.", "The magnetic orders were compared without spin–orbit coupling, which is strong on Re, and can change which is lowest.", "r²SCAN can give a metal moments that are too large, or that the real one lacks, and can choose the wrong order."], "caution": "Some of these results are doubtful; see the notes after them.", "values": {"sites": {"Ca": {"Vzz_1e21_V_per_m2": -0.56, "asymmetry": 0.28, "isotope": "43Ca", "quadrupole_coupling_size_MHz": 0.55, "highest_NQR_line_MHz": 0.117}, "Eu": {"Vzz_1e21_V_per_m2": null}, "Re": {"Vzz_1e21_V_per_m2": -8.32, "asymmetry": 0.92, "Vzz_axis": "at 47° to its shortest bond (to O)", "isotope": "187Re", "quadrupole_coupling_size_MHz": 390, "highest_NQR_line_MHz": 105}, "O1": {"Vzz_1e21_V_per_m2": 3.01, "asymmetry": 0.56, "isotope": "17O", "quadrupole_coupling_size_MHz": 1.86, "highest_NQR_line_MHz": 0.53}, "O2": {"Vzz_1e21_V_per_m2": -1.99, "asymmetry": 0.83, "isotope": "17O", "quadrupole_coupling_size_MHz": 1.23, "highest_NQR_line_MHz": 0.335}, "O3": {"Vzz_1e21_V_per_m2": -3.79, "asymmetry": 0.6, "isotope": "17O", "quadrupole_coupling_size_MHz": 2.34, "highest_NQR_line_MHz": 0.662}}}, "structure": {"cell": {"a": 5.634, "b": 5.878, "c": 9.83, "beta": 124.56}, "sites": [["Ca", "2a", 0, 0, 0], ["Eu", "4e", 0.2683, 0.0583, 0.7507], ["Re", "2d", 0.5, 0, 0.5], ["O", "4e", 0.1652, 0.0401, 0.2713], ["O", "4e", 0.2736, 0.6822, 0.0528], ["O", "4e", 0.3851, 0.2213, 0.0612]], "relaxed_in": "r²SCAN", "starting_structure": "a calculated one from the Open Quantum Materials Database"}, "ground_state": {"method": "r²SCAN", "program": "dft", "energy_above_hull_meV_per_atom": 0, "magnetic_order": "ferromagnetic"}, "notes_on_the_results": {"notes": ["In 10²¹ V/m², Vzz comes out as −9.65 (asymmetry 0.85) at Eu. That isn't given as a value, since the f shell isn't half full, and this calculation can't be relied on for which of its orbitals are filled.", "By Löwdin's projections, Re's d orbitals hold 4.75 electrons, and dxy + dx²−y² − (dxz + dyz)/2 − dz² is −0.08, with z along the axis of Vzz. These counts move charge from anions to cations, so they compare only between sites with like neighbours, and to about 0.03 electron. A positive imbalance makes Vzz more positive, but uneven p orbitals, which aren't counted, often outweigh it.", "At Ca, O1, O2 and O3, a coarser mesh of k-points may change the gradient by up to a quarter, or by 0.04 × 10²¹ V/m² where it is small.", "Where the asymmetry is near 1, Vzz's sign and axis say little.", "The remaining notes are on the crystal's structure and ground state.", "r²SCAN puts europium's filled 4f states too high, which often closes a gap, and then makes its magnetic order unreliable. In that functional the crystal's electrons nearly fill whole bands, so the real one may well be a semiconductor.", "Spin–orbit coupling takes the ground state's density of states at the Fermi level from 0.60 to 0.82 per eV per atom. So large a change may come from a sharp peak, and is then unreliable."]}, "run_times": {"this_property": ["r²SCAN single point with electric field gradients, 4 runs (20 atoms, spin-polarised, 800 eV cutoff): from 11 min (350 k-points) to 34 min (672 k-points) on 16 vCPUs (Intel Xeon), summing to 80 min.", "r²SCAN single point with electric field gradients, with its SCF unconverged, 2 runs (20 atoms, spin-polarised, 800 eV cutoff): 9.4 min (350 k-points) and 36 min (672 k-points) on 16 vCPUs.", "r²SCAN single point (20 atoms, 336 k-points, spin-polarised): 3.3 min on 16 vCPUs (Intel Xeon).", "Together these used 34 vCPU-hours."]}}